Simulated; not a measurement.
{"series": "Crystals of M(C4H6)3 (C4H6 is C=CC=C)", "what_changes": "the metal M, or the crystal's form", "about": "These values are gathered from the members' own records, and the series may have further members that aren't given here. A pair of members is compared in the methods that have both. The methods disagree on it if two put it in opposite orders, each by more than any stated margin, and it's otherwise too close to tell if one is within that margin. Signs are counted likewise. A percentage is null where the mean size is within the margin. Agreement between methods doesn't show that they're right.", "quantities": [{"quantity": "the static energy of sublimation, in kJ/mol", "methods_and_checks": ["Plane-wave PAW DFT in VASP 6.6.1, at 520 eV, without spin–orbit coupling. rev-vdW-DF2 relaxed the crystal, with its cell and in its starting symmetry unless a mode at Γ proved clearly unstable, and the free molecule. r²SCAN-D4, r²SCAN+rVV10 and, in all but the dearest crystals, PBE0-D4 are single points on those structures. The compound is taken to stay this crystal and to evaporate whole: melting, other crystal forms, the loss of a ligand and decomposition weren't calculated, so a value doesn't show that it can be sublimed. In a check against measurements, rev-vdW-DF2 met our marks for enthalpies and temperatures, but missed our mark for changes between like compounds. They're mostly halides, carbonyls, cyclopentadienyls and β-diketonates, with no amide or alkoxide. Some vibrations, single points and gases' shapes were redone after its first scores. On 69 measured crystals the enthalpy's mean error was 13% in rev-vdW-DF2, 13% in r²SCAN-D4, 19% in r²SCAN+rVV10 and 11% in PBE0-D4, with biases of +8%, +3%, +17% and +3%. Part of that is the measurements', as two of one compound differ by 13% on average, in the 39 that have several. In rev-vdW-DF2 the change between 92 like pairs was off by 14 kJ/mol (81% of its mean size), with the right sign in 40 of the 53 changes of 10 kJ/mol or more. On 29, the kelvins at which a measured pressure is reached were off by 8%, 12%, 8% and 12%, in that order of methods, and the pressures by a mean 1.0, 1.6, 1.0 and 1.7 powers of ten. For the 16 metal-organics, hypothetical packings included, log10 of the calculated pressure over the measured one averaged +1.2, +1.9, +0.1 and +2.4, and 9 M(acac)3's entropies of sublimation were 12 to 20% too high, which r²SCAN+rVV10's high enthalpies offset. Hypothetical packings were off by 24% in 25 enthalpies and 15% in 6 temperatures, in rev-vdW-DF2. The worst temperature, ZrBr4's, was off by -44%."], "members": [{"member": "Mo(C4H6)3 in P6_3/m, COD 4077065", "rev-vdW-DF2": 96.0, "r²SCAN-D4": 85.7, "r²SCAN+rVV10": 100.1, "PBE0-D4": 80.9}, {"member": "W(C4H6)3 in P6_3/m, hypothetical, packed as its analogue in COD 4077065", "rev-vdW-DF2": 95.6, "r²SCAN-D4": 85.7, "r²SCAN+rVV10": 99.8, "PBE0-D4": 82.4}], "agreement": {"margin": 2.0, "all methods": {"on_each_member's_sign": {"agree": 2, "disagree": 0}, "on_each_pair's_order": {"agree": 0, "disagree": 0, "too_close_to_tell": 1}}, "r²SCAN-D4 against rev-vdW-DF2": {"on_each_member's_sign": {"agree": 2, "disagree": 0}, "on_each_pair's_order": {"agree": 0, "disagree": 0, "too_close_to_tell": 1}, "mean_difference": -10.1, "mean_absolute_difference_as_percent_of_the_mean_size": 10.5, "mean_absolute_difference_in_changes_between_members_as_percent_of_their_mean_size": null}, "r²SCAN+rVV10 against rev-vdW-DF2": {"on_each_member's_sign": {"agree": 2, "disagree": 0}, "on_each_pair's_order": {"agree": 0, "disagree": 0, "too_close_to_tell": 1}, "mean_difference": 4.15, "mean_absolute_difference_as_percent_of_the_mean_size": 4.3, "mean_absolute_difference_in_changes_between_members_as_percent_of_their_mean_size": null}, "PBE0-D4 against rev-vdW-DF2": {"on_each_member's_sign": {"agree": 2, "disagree": 0}, "on_each_pair's_order": {"agree": 0, "disagree": 0, "too_close_to_tell": 1}, "mean_difference": -14.1, "mean_absolute_difference_as_percent_of_the_mean_size": 14.8, "mean_absolute_difference_in_changes_between_members_as_percent_of_their_mean_size": null}}}, {"quantity": "the temperature at which the crystal's vapour pressure is 133 Pa, in K", "methods_and_checks": ["Plane-wave PAW DFT in VASP 6.6.1, at 520 eV, without spin–orbit coupling. rev-vdW-DF2 relaxed the crystal, with its cell and in its starting symmetry unless a mode at Γ proved clearly unstable, and the free molecule. r²SCAN-D4, r²SCAN+rVV10 and, in all but the dearest crystals, PBE0-D4 are single points on those structures. The compound is taken to stay this crystal and to evaporate whole: melting, other crystal forms, the loss of a ligand and decomposition weren't calculated, so a value doesn't show that it can be sublimed. Every method shares rev-vdW-DF2's harmonic vibrations. The crystal has no thermal expansion or disorder, which overstates the entropy of sublimation and the pressure. The gas is ideal, with one conformer and any mirror image. Above its melting point the real pressure is the liquid's, which is lower. In a check against measurements, rev-vdW-DF2 met our marks for enthalpies and temperatures, but missed our mark for changes between like compounds. They're mostly halides, carbonyls, cyclopentadienyls and β-diketonates, with no amide or alkoxide. Some vibrations, single points and gases' shapes were redone after its first scores. On 69 measured crystals the enthalpy's mean error was 13% in rev-vdW-DF2, 13% in r²SCAN-D4, 19% in r²SCAN+rVV10 and 11% in PBE0-D4, with biases of +8%, +3%, +17% and +3%. Part of that is the measurements', as two of one compound differ by 13% on average, in the 39 that have several. In rev-vdW-DF2 the change between 92 like pairs was off by 14 kJ/mol (81% of its mean size), with the right sign in 40 of the 53 changes of 10 kJ/mol or more. On 29, the kelvins at which a measured pressure is reached were off by 8%, 12%, 8% and 12%, in that order of methods, and the pressures by a mean 1.0, 1.6, 1.0 and 1.7 powers of ten. For the 16 metal-organics, hypothetical packings included, log10 of the calculated pressure over the measured one averaged +1.2, +1.9, +0.1 and +2.4, and 9 M(acac)3's entropies of sublimation were 12 to 20% too high, which r²SCAN+rVV10's high enthalpies offset. Hypothetical packings were off by 24% in 25 enthalpies and 15% in 6 temperatures, in rev-vdW-DF2. The worst temperature, ZrBr4's, was off by -44%."], "members": [{"member": "Mo(C4H6)3 in P6_3/m, COD 4077065", "rev-vdW-DF2": 390.0, "r²SCAN-D4": 345.0, "r²SCAN+rVV10": 408.0, "PBE0-D4": 325.0}, {"member": "W(C4H6)3 in P6_3/m, hypothetical, packed as its analogue in COD 4077065", "rev-vdW-DF2": 387.0, "r²SCAN-D4": 344.0, "r²SCAN+rVV10": 405.0, "PBE0-D4": 330.0}], "agreement": {"margin": 5.0, "all methods": {"on_each_member's_sign": {"agree": 2, "disagree": 0}, "on_each_pair's_order": {"agree": 0, "disagree": 0, "too_close_to_tell": 1}}, "r²SCAN-D4 against rev-vdW-DF2": {"on_each_member's_sign": {"agree": 2, "disagree": 0}, "on_each_pair's_order": {"agree": 0, "disagree": 0, "too_close_to_tell": 1}, "mean_difference": -44.0, "mean_absolute_difference_as_percent_of_the_mean_size": 11.3, "mean_absolute_difference_in_changes_between_members_as_percent_of_their_mean_size": null}, "r²SCAN+rVV10 against rev-vdW-DF2": {"on_each_member's_sign": {"agree": 2, "disagree": 0}, "on_each_pair's_order": {"agree": 0, "disagree": 0, "too_close_to_tell": 1}, "mean_difference": 18.0, "mean_absolute_difference_as_percent_of_the_mean_size": 4.6, "mean_absolute_difference_in_changes_between_members_as_percent_of_their_mean_size": null}, "PBE0-D4 against rev-vdW-DF2": {"on_each_member's_sign": {"agree": 2, "disagree": 0}, "on_each_pair's_order": {"agree": 0, "disagree": 0, "too_close_to_tell": 1}, "mean_difference": -61.0, "mean_absolute_difference_as_percent_of_the_mean_size": 15.7, "mean_absolute_difference_in_changes_between_members_as_percent_of_their_mean_size": null}}}]}